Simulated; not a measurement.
{"formula": "MgSiO3", "space_group": "C2/c", "property": "point defect", "of": {"defect": "P on Si's site"}, "method": {"name": "DD-RSH-CAM supercell at one k-point, with the atoms held where r²SCAN left them after a search in PBEsol, and corrected for its size", "program": "VASP 6.6.1, with our DFT code for the band gap and the permittivities, and pydefect 0.10.1 for the correction", "known_error": "Seventeen donors' levels were 0.19 eV from measured ones on average, but the six deeper than 0.1 eV were 0.4 off and the worst 1.7."}, "notes": ["Charges from +1 to −1 were calculated, in a supercell of 80 atoms whose images lie 9.6 Å apart. There, at one mean-value k-point, away from Γ, VASP relaxed twelve defect structures with PBEsol, and then, with r²SCAN, the best at each charge that the defect held. A relaxation stops, often at its first step in the second functional, once it is predicted to gain under 4 meV more in the first or 8 meV in the second, and that gain is counted. One that runs out of steps may have up to 50 meV left. The size correction (after Kumagai and Oba) uses a static permittivity of 6.1 to 8.3 by axis.", "VASP then ran DD-RSH-CAM on four of the defect's structures and on the perfect cell, with the atoms held. Those are the states that were stable in r²SCAN or might become so, and the hybrid hasn't tested any other charge. The valence-band top is the perfect cell's highest level, moved by r²SCAN's step from its k-point to the true top, and the gap of 9.0 eV is DD-RSH-CAM's by our DFT code. DD-RSH-CAM's share of exact exchange falls from 100% at short range to 36% at long range, which is the inverse of the crystal's electronic permittivity, and is half way between at 0.3 Å.", "Only the nearest neighbours are listed, so longer bonds may be left out.", "In our tests on nine oxides of Zn, Cd or main-group metals, DD-RSH-CAM's gap was always wider than the measured one, by 0.7 eV on average. So this gap may be too wide, and levels may lie nearer one edge or both than is given.", "The remaining notes are on the crystal's structure and ground state.", "A real form can lie above another if it is made at high pressure or temperature. DFT can also misrank two forms, as r²SCAN puts rutile above anatase, and hcp Co above bcc.", "The gap in r²SCAN is typically 20 to 30% too narrow, by our tests."], "caution": "Some of these results are doubtful; see the notes after them.", "structure": {"cell": {"a": 9.39, "b": 8.818, "c": 4.993, "beta": 102.45}, "sites": [["Mg", "4e", 0, 0.0958, 0.25], ["Mg", "4e", 0, 0.7286, 0.25], ["Si", "8f", 0.2017, 0.4095, 0.2853], ["O", "8f", 0.1211, 0.2656, 0.1322], ["O", "8f", 0.1218, 0.0916, 0.6408], ["O", "8f", 0.1469, 0.4419, 0.5785]], "relaxed_in": "r²SCAN", "starting_structure": "a calculated one from the Materials Project"}, "values": {"host_band_gap_eV": 8.99, "stable_charges": [1, -1], "transition_levels": [{"charges": "+1/-1", "above_valence_band_eV": 6.72, "below_conduction_band_eV": 2.27}]}, "ground_state": {"method": "r²SCAN", "program": "our DFT code", "energy_above_hull_meV_per_atom": 9, "magnetic_order": "none"}, "notes_on_the_results": {"notes": ["As the Fermi level rises through the gap, the defect's charge goes from +1 to −1. (+1/−1) lies 6.72 eV above the valence-band top and 2.27 eV below the conduction-band bottom. It takes more than one electron at once (negative U), and there the charge 0 lies 1.14 eV higher.", "Counting from the valence-band top, the study from r²SCAN's energies, in HSE06's gap of 6.6 eV, has (+1/0) at 4.73 eV; (0/−1) unsettled at 5.04 eV. That puts (+1/0) 1.91 eV below HSE06's conduction-band bottom. That study's energy at a charge of 0 isn't plain r²SCAN's, whose self-interaction tends to spread a carrier. The trapped electron's energy is taken from its orbital, as calculated in the same structure without that carrier.", "At a charge of +1, it has 4 O at 1.50 to 1.59 Å, where Si had 4 O at 1.59 to 1.68 Å. At a charge of −1, it has 3 O at 1.54 to 1.66 Å, where Si had 4 O at 1.59 to 1.68 Å (of which 1 O is now 2.85 Å away), and lies 1.0 Å off the site.", "At a charge of +1, DD-RSH-CAM leaves a force of 0.8 eV/Å, net of any in the perfect cell, on an atom, so that state might gain up to some tenths of an eV by relaxing. With self-interaction taken out, the study in r²SCAN traps an electron 1.91 eV from the conduction-band bottom, at a charge of 0. Methods can differ by half an eV or more on such a carrier, even on one structure.", "The remaining notes are on the crystal's structure and ground state.", "The crystal lies 9 meV per atom above another structure of this formula, a measured one (COD 1548551) in space group P2_1/c."]}, "run_times": {"this_property": ["Our DFT code, r²SCAN DFPT permittivity and Born charges with their ground state (20 atoms, 48 k-points, further k-points of its own for the field's response): 8 s on 16 vCPUs (AMD EPYC).", "Our DFT code, RPA@r²SCAN dielectric matrix at one q-point with its ground state (20 atoms, 2 k-points, 842 empty bands, 150 eV screening cutoff): 16 s on 16 vCPUs (AMD EPYC).", "Our DFT code, DD-RSH-CAM single point (20 atoms, 36 k-points): 36 s on 16 vCPUs (AMD EPYC).", "Our DFT code, DD-RSH-CAM's screened stand-in single point with band energies (20 atoms, 36 k-points, bands at 1 k-point): 83 s on 16 vCPUs (AMD EPYC).", "Our DFT code, r²SCAN single point (20 atoms, 48 k-points): 9 s on 4 vCPUs (AMD EPYC).", "Our DFT code, HSE06 single point with band energies (20 atoms, 36 k-points, bands at 1 k-point): 38 s on 16 vCPUs (AMD EPYC).", "Our DFT code, r²SCAN single point with band energies (20 atoms, 90 k-points, bands at 4 k-points): 12 s on 4 vCPUs (AMD EPYC).", "Our DFT code, r²SCAN DFPT Γ-point phonons, permittivity and Born charges with their ground state (20 atoms, 48 k-points, further k-points of its own for the field's response): 43 s on 16 vCPUs (AMD EPYC).", "pydefect, finite-size charge corrections, 21 runs: 2 to 4 s each on 4 vCPUs, summing to 63 s.", "Its runs, timed or not, include those on the perfect crystal, and the semilocal search for the defect's structures."]}}